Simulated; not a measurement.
{"formula": "Na3RhTi2S6", "space_group": "C2/m", "property": "orbital make-up of the electronic states", "method": {"name": "r²SCAN, with Löwdin's projections of the states", "program": "our DFT code", "known_error": "In our tests on 61 crystals, our DFT code and VASP agreed within 0.05 eV on a centre and 1 point on a share nine times in ten, but another choice of orbitals often changes a share by 10 to 60% of itself, and typically moves a centre by 0.1 eV, or by 0.3 for an early metal's d and 0.7 for a metal's p."}, "notes": ["Our DFT code projects the states on free atoms' orbitals, made orthogonal by Löwdin's method, and our own script averages over energy, so counts and shares are approximate.", "A shell's centre is the mean energy of the middle 80% of its filled states, over all its element's atoms, and its marks are the means around their 10% and 90% points. Its count includes its share of the bonds, so a formally empty shell has one too.", "Energies are from the valence-band top, and states are counted down to −12 eV, or −17 for Ti 3d and S 3p. A shell may have gaps between its marks, so its centre is a mean and needn't be a level. Weight in a distant band can pull a mark far out, and the centre too.", "The shares of the highest filled and the lowest empty state are means over any states that are degenerate with them. Those within 0.3 eV can differ, since a flatter band nearby can outweigh that state.", "The rest of the states lies in shells that aren't named, such as most elements' outer s, or in no orbital, as between the atoms. Most metals' empty p shells aren't projected on, so their neighbours' counts and shares take in part of that weight.", "The remaining notes are on the crystal's structure and ground state.", "r²SCAN can choose the wrong magnetic order, or give one to a crystal that really has none."], "caution": "The crystal's structure or ground state is in some doubt; see the notes after the results.", "values": {"filled_shells": {"Rh 4d": {"electrons_per_atom": 7.8, "centre_eV": -3.58, "lower_mark_eV": -5.8, "upper_mark_eV": -1.7}, "Ti 3d": {"electrons_per_atom": 2.7, "centre_eV": -3.06, "lower_mark_eV": null, "upper_mark_eV": -0.4}, "S 3p": {"electrons_per_atom": 4.8, "centre_eV": -4.15, "lower_mark_eV": -5.9, "upper_mark_eV": -2.2}}, "shares_within_0.3_eV_of_the_valence_band_top_percent": {"Ti 3d": 78, "S 3p": 14, "Rh 4d": 4, "the rest": 5}, "shares_within_0.3_eV_of_the_conduction_band_bottom_percent": {"Ti 3d": 58, "S 3p": 20, "Rh 4d": 16, "the rest": 6}, "shares_of_the_highest_filled_state_percent": {"Ti 3d": 78, "S 3p": 16, "Rh 4d": 2, "the rest": 4}, "shares_of_the_lowest_empty_state_percent": {"Ti 3d": 50, "S 3p": 22, "Rh 4d": 20, "the rest": 8}, "other_spins_edge_below_the_valence_band_top_eV": 1.46, "other_spins_edge_above_the_conduction_band_bottom_eV": 0.2, "top_and_bottom_have_opposite_spins": false}, "structure": {"cell": {"a": 13.331, "b": 10.73, "c": 6.154, "beta": 98.62}, "sites": [["Na", "2a", 0, 0, 0], ["Na", "2d", 0, 0.5, 0.5], ["Na", "4g", 0, 0.3305, 0], ["Na", "4h", 0, 0.1707, 0.5], ["Rh", "4i", 0.2485, 0, 0.759], ["Ti", "8j", 0.2491, 0.159, 0.2309], ["S", "4i", 0.1484, 0, 0.3982], ["S", "4i", 0.3604, 0, 0.1112], ["S", "8j", 0.1422, 0.1643, 0.875], ["S", "8j", 0.1528, 0.3385, 0.3776]], "relaxed_in": "r²SCAN", "starting_structure": "a calculated one from the Alexandria database"}, "ground_state": {"method": "r²SCAN", "program": "our DFT code", "energy_above_hull_meV_per_atom": 30, "magnetic_order": "ferromagnetic", "kind_of_order_is_decided_in_this_method": false}, "notes_on_the_results": {"notes": ["Part of Ti 3d lies far down, among the s bands, which pull its lower mark down to −7.8 eV, so that isn't given as a value.", "The remaining notes are on the crystal's structure and ground state.", "The crystal's relaxation began in space group C2/m with 12 atoms in the primitive cell, and didn't keep that symmetry.", "The magnetic order is undecided, since an order that lay near or below parallel spins in rougher runs has no final run on this structure.", "Calculated moments can open a gap as narrow as this crystal's in one that is really a metal, as r²SCAN's do in TaSe₂, though a real gap may also be wider."]}, "run_times": {"this_property": ["Our DFT code, r²SCAN single point with density of states (48 atoms, 48 k-points, 245-point k-mesh for the density of states, spin-polarised): 11 min on 16 vCPUs (Intel Xeon)."]}}